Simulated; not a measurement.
{"material": "Hf(0001) on Ni₂Si(101) (Co₂Si structure)", "family": "metal films on ceramics with which they would react", "design": {"metal": "Hf(0001)", "substrate": "Ni2Si(101)"}, "interface": "Hf(0001) on Ni₂Si(101) (Co₂Si structure)", "metal_structure": "hcp", "model": "A clean film on a clean face, at 0 K. It is strained to a common cell with at least six of its atoms to a layer, and never to a smaller one or a multiple of that, even where the two lattices match, so it usually meets the face at many different sites. The work of adhesion is the work to part them, or twice the metal's surface energy if that is less. The contact angle follows from it by the Young–Dupré equation.", "method": "r²SCAN+rVV10 with PAW at 450 eV, in the DFT code. The learned potential PET-MAD searched for the face's reconstruction and the film's placing, and DFT relaxed the lowest that it found, with the ceramic's lower half held and the film's outer layers rigid. There is no dipole correction. Each material's crystal and surface energy, and an insulator's band edges, were calculated once beforehand, and aren't among this design's timed runs.", "check_against_measurements": {"summary": "This method failed its check. On 45 pairs that would react, changes in the work of adhesion were 1.3 J/m² from those of liquid drops, mostly read at second hand, where 0.45 was allowed and predicting none gives 0.94. Under half of the large changes had the right sign. The drops' works were divided by 0.78, for temperature. A real drop lies on the products of its reaction, while this film lies on the unreacted crystal. The angle was not scored, and the height and any barrier are unchecked.", "properties": {}}, "work_of_adhesion_J_per_m2": 4.33, "work_to_part_J_per_m2": 4.48, "work_to_part_before_sides_relax_J_per_m2": 4.84, "work_to_part_by_PET_MAD_J_per_m2": 3.98, "given_back_as_sides_relax_J_per_m2": {"film": 0.18, "ceramic": 0.19}, "contact_angle_degrees": 0, "metal_surface_energy_J_per_m2": 2.17, "ceramic_surface_energy_mean_of_both_faces_J_per_m2": 2.36, "first_layer_above_highest_ceramic_atom_angstrom": 1.86, "first_layer_to_nearest_ceramic_atom": {"Hf–Si": {"least_angstrom": 2.57, "mean_angstrom": 2.85, "film_atoms": 11, "film_atoms_near_the_least": 7, "near_means_within_angstrom": 0.35}, "Hf–Ni": {"least_angstrom": 2.48, "mean_angstrom": 2.66, "film_atoms": 11, "film_atoms_near_the_least": 10, "near_means_within_angstrom": 0.35}}, "in_the_top_angstrom_of_a_cell_of_the_bare_face": "2 Si and 3 Ni", "area_angstrom2": 94.7, "film_principal_strains": [0.0261, -0.0456], "angle_as_laid_between_film_shortest_in_plane_bond_and_face_shortest_repeat_degrees": 14.4, "k_mesh": [3, 3, 1], "crystals": ["Ni₂Si is indexed in Pnma, with a = 4.908 Å, b = 3.693 Å, c = 6.997 Å, as DFT relaxed it. It started from the Crystallography Open Database's entry 2310985, which PET-MAD relaxed first."], "structure_relaxed_by_PET_MAD": {"cell_angstrom": [[-8.547, 0.0, 0.0], [0.0, -11.08, 0.0], [0.0, 0.0, 31.57]], "elements": ["Si", "Si", "Si", "Ni", "Ni", "Ni", "Ni", "Ni", "Ni", "Ni", "Ni", "Ni", "Si", "Si", "Si", "Ni", "Ni", "Ni", "Ni", "Ni", "Ni", "Si", "Si", "Si", "Ni", "Ni", "Ni", "Ni", "Ni", "Ni", "Ni", "Ni", "Ni", "Si", "Si", "Si", "Si", "Si", "Si", "Ni", "Ni", "Ni", "Ni", "Ni", "Ni", "Ni", "Ni", "Ni", "Si", "Si", "Si", "Ni", "Ni", "Ni", "Ni", "Ni", "Ni", "Si", "Si", "Si", "Ni", "Ni", "Ni", "Ni", "Ni", "Ni", "Ni", "Ni", "Ni", "Si", "Si", "Si", "Si", "Si", "Si", "Ni", "Ni", "Ni", "Ni", "Ni", "Ni", "Ni", "Ni", "Ni", "Si", "Si", "Si", "Ni", "Ni", "Ni", "Ni", "Ni", "Ni", "Si", "Si", "Si", "Ni", "Ni", "Ni", "Ni", "Ni", "Ni", "Ni", "Ni", "Ni", "Si", "Si", "Si", "Hf", "Hf", "Hf", "Hf", "Hf", "Hf", "Hf", "Hf", "Hf", "Hf", "Hf", "Hf", "Hf", "Hf", "Hf", "Hf", "Hf", "Hf", "Hf", "Hf", "Hf", "Hf", "Hf", "Hf", "Hf", "Hf", "Hf", "Hf", "Hf", "Hf", "Hf", "Hf", "Hf", "Hf", "Hf", "Hf", "Hf", "Hf", "Hf", "Hf", "Hf", "Hf", "Hf", "Hf"], "positions_angstrom": [[-4.565, -6.465, 5.5], [-4.565, -2.772, 5.5], [-4.565, -10.158, 5.5], [-2.954, -4.619, 5.728], [-2.954, -0.926, 5.728], [-2.954, -8.312, 5.728], [-6.806, -6.465, 6.047], [-6.806, -2.772, 6.047], [-6.806, -10.158, 6.047], [-0.358, -4.619, 5.968], [-0.358, -0.926, 5.968], [-0.358, -8.312, 5.968], [-1.615, -6.465, 5.98], [-1.615, -2.772, 5.98], [-1.615, -10.159, 5.98], [-5.164, -4.618, 6.659], [-5.164, -0.925, 6.659], [-5.164, -8.312, 6.659], [-3.466, -6.464, 7.516], [-3.466, -2.771, 7.516], [-3.466, -10.158, 7.516], [-7.253, -4.617, 7.457], [-7.253, -0.924, 7.457], [-7.253, -8.311, 7.457], [-0.068, -6.464, 7.761], [-0.068, -2.771, 7.761], [-0.068, -10.157, 7.761], [-1.872, -4.617, 7.993], [-1.872, -0.924, 7.993], [-1.872, -8.31, 7.993], [-5.942, -6.464, 8.396], [-5.942, -2.771, 8.396], [-5.942, -10.157, 8.396], [-4.159, -4.617, 8.668], [-4.159, -0.924, 8.668], [-4.159, -8.31, 8.668], [-1.65, -6.463, 9.381], [-1.65, -2.77, 9.381], [-1.65, -10.157, 9.381], [-8.43, -4.617, 9.55], [-8.43, -0.924, 9.55], [-8.43, -8.31, 9.55], [-3.958, -6.463, 10.061], [-3.958, -2.77, 10.061], [-3.958, -10.157, 10.061], [-5.89, -4.617, 10.109], [-5.89, -0.924, 10.109], [-5.89, -8.31, 10.109], [-7.248, -6.463, 10.306], [-7.248, -2.77, 10.306], [-7.248, -10.156, 10.306], [-2.325, -4.616, 10.574], [-2.325, -0.923, 10.574], [-2.325, -8.31, 10.574], [-0.71, -6.468, 11.462], [-0.715, -2.777, 11.47], [-0.697, -10.14, 11.463], [-4.299, -4.631, 11.771], [-4.294, -0.928, 11.783], [-4.289, -8.31, 11.784], [-5.662, -6.475, 11.958], [-5.668, -2.782, 11.968], [-5.652, -10.149, 11.995], [-7.603, -4.652, 11.955], [-7.59, -0.894, 11.944], [-7.583, -8.286, 11.968], [-3.065, -6.464, 12.435], [-3.097, -2.793, 12.422], [-3.036, -10.163, 12.39], [-1.372, -4.64, 12.708], [-1.352, -0.912, 12.689], [-1.305, -8.299, 12.711], [-7.492, -6.479, 13.387], [-7.586, -2.768, 13.253], [-7.555, -10.104, 13.33], [-5.704, -4.65, 13.665], [-5.703, -0.948, 13.677], [-5.717, -8.274, 13.703], [-1.274, -6.48, 14.191], [-1.305, -2.77, 14.095], [-1.265, -10.138, 14.158], [-3.086, -4.659, 14.25], [-3.087, -0.959, 14.197], [-3.021, -8.322, 14.206], [-4.383, -6.489, 14.461], [-4.371, -2.815, 14.471], [-4.385, -10.184, 14.302], [-8.209, -4.609, 14.463], [-8.183, -0.899, 14.435], [-8.136, -8.287, 14.654], [-6.402, -6.406, 15.423], [-6.472, -2.773, 15.221], [-6.379, -10.153, 15.296], [-1.542, -4.699, 15.987], [-1.502, -0.876, 15.945], [-1.525, -8.333, 16.078], [-2.958, -6.523, 16.258], [-2.819, -2.861, 16.178], [-2.946, -10.284, 16.089], [-4.891, -4.552, 16.097], [-4.767, -1.063, 16.093], [-4.63, -8.466, 16.003], [-0.11, -6.421, 16.477], [-0.153, -2.638, 16.294], [-0.025, -10.11, 16.432], [-7.23, -4.478, 16.469], [-7.07, -0.924, 16.394], [-6.782, -8.262, 16.585], [-11.743, -12.597, 18.328], [-8.693, -11.743, 18.57], [-14.136, -10.499, 18.09], [-12.3, -15.667, 18.359], [-9.282, -14.809, 18.512], [-14.749, -13.742, 18.248], [-13.144, -18.656, 18.394], [-10.156, -17.742, 18.59], [-15.513, -16.943, 18.616], [-10.988, -20.731, 18.47], [-8.107, -19.806, 18.737], [-13.029, -13.925, 20.894], [-9.975, -12.956, 20.968], [-15.311, -11.863, 20.894], [-13.68, -16.929, 20.95], [-10.674, -15.927, 21.011], [-7.515, -14.883, 20.959], [-14.533, -19.917, 20.92], [-11.442, -18.98, 21.018], [-8.35, -17.926, 21.084], [-12.327, -10.904, 20.901], [-9.223, -21.045, 21.076], [-11.726, -12.681, 23.556], [-8.618, -11.674, 23.556], [-14.056, -10.666, 23.556], [-12.502, -15.703, 23.556], [-9.395, -14.696, 23.556], [-14.833, -13.688, 23.556], [-13.28, -18.724, 23.556], [-10.172, -17.717, 23.556], [-15.61, -16.71, 23.556], [-10.949, -20.739, 23.556], [-7.841, -19.732, 23.556], [-13.02, -14.024, 26.07], [-9.913, -13.017, 26.07], [-15.351, -12.01, 26.07], [-13.797, -17.046, 26.07], [-10.69, -16.038, 26.07], [-7.582, -15.031, 26.07], [-14.574, -20.067, 26.07], [-11.466, -19.06, 26.07], [-8.359, -18.053, 26.07], [-12.243, -11.002, 26.07], [-9.136, -21.075, 26.07]]}, "structure_relaxed_by_DFT": {"cell_angstrom": [[-8.547, 0.0, 0.0], [0.0, -11.08, 0.0], [0.0, 0.0, 31.57]], "elements": ["Si", "Si", "Si", "Ni", "Ni", "Ni", "Ni", "Ni", "Ni", "Ni", "Ni", "Ni", "Si", "Si", "Si", "Ni", "Ni", "Ni", "Ni", "Ni", "Ni", "Si", "Si", "Si", "Ni", "Ni", "Ni", "Ni", "Ni", "Ni", "Ni", "Ni", "Ni", "Si", "Si", "Si", "Si", "Si", "Si", "Ni", "Ni", "Ni", "Ni", "Ni", "Ni", "Ni", "Ni", "Ni", "Si", "Si", "Si", "Ni", "Ni", "Ni", "Ni", "Ni", "Ni", "Si", "Si", "Si", "Ni", "Ni", "Ni", "Ni", "Ni", "Ni", "Ni", "Ni", "Ni", "Si", "Si", "Si", "Si", "Si", "Si", "Ni", "Ni", "Ni", "Ni", "Ni", "Ni", "Ni", "Ni", "Ni", "Si", "Si", "Si", "Ni", "Ni", "Ni", "Ni", "Ni", "Ni", "Si", "Si", "Si", "Ni", "Ni", "Ni", "Ni", "Ni", "Ni", "Ni", "Ni", "Ni", "Si", "Si", "Si", "Hf", "Hf", "Hf", "Hf", "Hf", "Hf", "Hf", "Hf", "Hf", "Hf", "Hf", "Hf", "Hf", "Hf", "Hf", "Hf", "Hf", "Hf", "Hf", "Hf", "Hf", "Hf", "Hf", "Hf", "Hf", "Hf", "Hf", "Hf", "Hf", "Hf", "Hf", "Hf", "Hf", "Hf", "Hf", "Hf", "Hf", "Hf", "Hf", "Hf", "Hf", "Hf", "Hf", "Hf"], "positions_angstrom": [[-4.565, -6.465, 5.5], [-4.565, -2.772, 5.5], [-4.565, -10.158, 5.5], [-2.954, -4.619, 5.728], [-2.954, -0.926, 5.728], [-2.954, -8.312, 5.728], [-6.806, -6.465, 6.047], [-6.806, -2.772, 6.047], [-6.806, -10.158, 6.047], [-0.358, -4.619, 5.968], [-0.358, -0.926, 5.968], [-0.358, -8.312, 5.968], [-1.615, -6.465, 5.98], [-1.615, -2.772, 5.98], [-1.615, -10.159, 5.98], [-5.164, -4.618, 6.659], [-5.164, -0.925, 6.659], [-5.164, -8.312, 6.659], [-3.466, -6.464, 7.516], [-3.466, -2.771, 7.516], [-3.466, -10.158, 7.516], [-7.253, -4.617, 7.457], [-7.253, -0.924, 7.457], [-7.253, -8.311, 7.457], [-0.068, -6.464, 7.761], [-0.068, -2.771, 7.761], [-0.068, -10.157, 7.761], [-1.872, -4.617, 7.993], [-1.872, -0.924, 7.993], [-1.872, -8.31, 7.993], [-5.942, -6.464, 8.396], [-5.942, -2.771, 8.396], [-5.942, -10.157, 8.396], [-4.159, -4.617, 8.668], [-4.159, -0.924, 8.668], [-4.159, -8.31, 8.668], [-1.65, -6.463, 9.381], [-1.65, -2.77, 9.381], [-1.65, -10.157, 9.381], [-8.43, -4.617, 9.55], [-8.43, -0.924, 9.55], [-8.43, -8.31, 9.55], [-3.958, -6.463, 10.061], [-3.958, -2.77, 10.061], [-3.958, -10.157, 10.061], [-5.89, -4.617, 10.109], [-5.89, -0.924, 10.109], [-5.89, -8.31, 10.109], [-7.248, -6.463, 10.306], [-7.248, -2.77, 10.306], [-7.248, -10.156, 10.306], [-2.325, -4.616, 10.574], [-2.325, -0.923, 10.574], [-2.325, -8.31, 10.574], [-0.713, -6.462, 11.454], [-0.704, -2.768, 11.457], [-0.695, -10.14, 11.449], [-4.298, -4.624, 11.735], [-4.299, -0.923, 11.739], [-4.298, -8.308, 11.737], [-5.668, -6.467, 11.933], [-5.663, -2.772, 11.946], [-5.653, -10.145, 11.968], [-7.612, -4.636, 11.968], [-7.594, -0.886, 11.96], [-7.6, -8.283, 11.99], [-3.1, -6.472, 12.454], [-3.103, -2.779, 12.429], [-3.061, -10.159, 12.414], [-1.375, -4.629, 12.67], [-1.352, -0.909, 12.666], [-1.332, -8.298, 12.667], [-7.409, -6.466, 13.416], [-7.499, -2.754, 13.294], [-7.468, -10.104, 13.37], [-5.65, -4.639, 13.632], [-5.649, -0.93, 13.658], [-5.646, -8.262, 13.673], [-1.199, -6.463, 14.11], [-1.23, -2.776, 14.048], [-1.2, -10.122, 14.104], [-3.064, -4.642, 14.22], [-3.04, -0.939, 14.201], [-2.984, -8.322, 14.212], [-4.352, -6.476, 14.505], [-4.336, -2.787, 14.46], [-4.365, -10.173, 14.343], [-8.14, -4.598, 14.472], [-8.15, -0.889, 14.451], [-8.091, -8.277, 14.63], [-6.365, -6.378, 15.45], [-6.41, -2.756, 15.248], [-6.343, -10.131, 15.334], [-1.484, -4.66, 15.887], [-1.476, -0.869, 15.919], [-1.45, -8.332, 16.035], [-2.834, -6.502, 16.214], [-2.771, -2.84, 16.17], [-2.878, -10.234, 16.063], [-4.823, -4.539, 16.074], [-4.711, -1.03, 16.112], [-4.605, -8.409, 16.007], [-0.12, -6.412, 16.444], [-0.125, -2.643, 16.273], [-0.009, -10.128, 16.399], [-7.174, -4.47, 16.482], [-7.017, -0.917, 16.406], [-6.788, -8.235, 16.576], [-11.746, -12.614, 18.327], [-8.707, -11.753, 18.536], [-14.112, -10.48, 18.131], [-12.304, -15.642, 18.346], [-9.308, -14.816, 18.47], [-14.795, -13.73, 18.299], [-13.112, -18.61, 18.361], [-10.147, -17.733, 18.557], [-15.548, -16.979, 18.617], [-11.001, -20.722, 18.43], [-8.124, -19.809, 18.741], [-13.061, -13.897, 20.842], [-10.051, -12.973, 20.895], [-15.32, -11.802, 20.842], [-13.689, -16.892, 20.889], [-10.721, -15.932, 20.948], [-7.563, -14.85, 20.916], [-14.528, -19.881, 20.851], [-11.459, -18.973, 20.949], [-8.428, -17.929, 21.041], [-12.364, -10.888, 20.817], [-9.319, -21.07, 21.011], [-11.742, -12.708, 23.52], [-8.634, -11.701, 23.52], [-14.073, -10.693, 23.52], [-12.519, -15.73, 23.52], [-9.411, -14.722, 23.52], [-14.85, -13.715, 23.52], [-13.296, -18.751, 23.52], [-10.188, -17.744, 23.52], [-15.627, -16.737, 23.52], [-10.965, -20.766, 23.52], [-7.857, -19.758, 23.52], [-13.037, -14.051, 26.034], [-9.929, -13.044, 26.034], [-15.368, -12.036, 26.034], [-13.814, -17.072, 26.034], [-10.706, -16.065, 26.034], [-7.598, -15.058, 26.034], [-14.591, -20.094, 26.034], [-11.483, -19.087, 26.034], [-8.375, -18.08, 26.034], [-12.26, -11.029, 26.034], [-9.152, -21.102, 26.034]]}, "work_of_adhesion_is_capped": "The calculated work to part is larger than the metal's own work of cohesion, so the work of adhesion is the latter. The work to part is the interface's, and a margin of under about 0.1 J/m² doesn't settle which would break first.", "notes_on_the_results": {"warnings": ["By PET-MAD's energies of known phases, these two would react, by 0.41 eV an atom. This is their contact before any new phase has grown."]}, "run_times": ["search of a film's placings with PET-MAD (152 atoms): 184 s on 16 vCPUs (AMD EPYC).", "r²SCAN+rVV10 relaxation of a slab, 5 runs (44 to 152 atoms): 81 to 859 s each on 16 vCPUs (AMD EPYC, Intel Xeon)."]}